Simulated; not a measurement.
{"formula": "KInZrF6", "space_group": "P-31c", "property": "band gap", "method": {"name": "HSE06, without phonons or spin–orbit coupling, but for the values that name the coupling", "program": "dft"}, "values": {"band_gap_eV": 4.31, "gap_type": "direct", "valence_top_at": "Γ", "conduction_bottom_at": "Γ", "least_direct_gap_eV": 4.31, "band_gap_with_spin_orbit_eV": 4.29}, "structure": {"cell": {"a": 6.529, "c": 9.232}, "sites": [["K", "2c", "1/3", "2/3", 0.25], ["In", "2b", 0, 0, 0], ["Zr", "2d", "2/3", "1/3", 0.25], ["F", "12i", 0.0737, 0.4099, 0.6297]], "relaxed_in": "r²SCAN", "starting_structure": "a calculated one from the Alexandria database"}, "ground_state": {"method": "r²SCAN", "program": "dft", "energy_above_hull_meV_per_atom": 87, "band_gap_eV": 3.59, "magnetic_order": "none"}, "notes_on_the_results": {"notes": ["The gap with spin–orbit coupling is HSE06's, less the 0.02 eV that the coupling takes from the gap in r²SCAN on this structure."], "on_the_method": {"known_error": "In our tests on ten ionic halides to which it gave 4 to 6 eV, HSE06 was 1.1 to 2.6 eV narrower than the measured band gap."}}, "run_times": {"this_property": ["HSE06 single point with band energies (18 atoms, 18 k-points, bands at 2 k-points): 12 s on 16 vCPUs (AMD EPYC).", "r²SCAN+SOC single point with band energies (18 atoms, 24 k-points, with a search for the band edges over many further k-points): 20 s on 16 vCPUs (Intel Xeon).", "Together these used 8.5 vCPU-minutes.", "Of these, the runs added for a study of the band edges with spin–orbit coupling (methods run: r²SCAN+SOC) used 5.3 vCPU-minutes.", "A calculation may also rest on runs that weren't added for it."]}}